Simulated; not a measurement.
{"property": "capture of carriers at a defect's level", "host": "zinc-blende GaP", "formula": "GaP", "space_group": "F-43m", "defect": "Pt on a site of Ga", "symbol": "Pt_Ga", "level": "(-1/-2)", "series": ["Capture at the levels of Pt_Ga in zinc-blende GaP", "Capture at the (-1/-2) level of Pt_Ga in zinc-blende GaP, alone and with a neighbouring defect", "Capture at the (-1/-2) level of defects on a site of Ga in zinc-blende GaP", "Capture at the (-1/-2) level of Pt on a cation's site, in several hosts"], "method": "Every value is calculated by DFT, and not measured, in our plane-wave PAW DFT code. Each is under its method's name: the screened hybrid HSE06; DD-r²SCAN, which is r²SCAN with a share of 1/ε∞ = 0.107 of unscreened exact exchange; the middle-range hybrid HISS; or plain r²SCAN, whose gap is too narrow. The cell has 216 sites, on r²SCAN's lattice, with one mean-value k-point and smooth cutoffs centred on 330 eV (HSE06 and HISS) and 570 eV (DD-r²SCAN and r²SCAN). Each charge's start came from a search of many sites, shapes and spins in r²SCAN and HSE06. HSE06 relaxed those starts. To find two states that a downhill path joins, one charge's structure is then given the other charge and relaxed. Each method relaxed both states at those spins, and followed each along the line through the minima, with closed shells kept unpolarised. Lower electronic states were searched for at both minima's structures, and not at the other points. The points take a looser SCF tolerance than the default, which moved a test's energy by under 0.2 meV. Where the carrier leaves its orbital on the defect, the difference of the two curves is extended as a straight line. Levels have Kumagai and Oba's correction (Phys. Rev. B 89, 195205), and count from that method's own band edges. The ions beyond the cell are added, as a second vibration that a point charge displaces, to the relaxation energies, Huang–Rhys factors, light, barriers and cross-sections. Cross-sections follow Alkauskas, Yan and Van de Walle (Phys. Rev. B 90, 075202), on each method's anharmonic curves. All take HSE06's electron–phonon coupling with the bands within 26 meV of the edge, uncorrected for the cell's charge, and a point charge's Sommerfeld factor at HSE06's harmonic mean mass. That analysis is by our own code. There is no spin–orbit coupling, dispersion term, vibrational entropy or narrowing of the gap by vibrations.", "lab_check": {"result": "This kind missed most of the marks that were set before it was compared with measurements. Only its levels passed. The figures are HSE06's, mostly for Si, Ge and GaN, and no gate oxide or silicon nitride was checked.", "levels": "Passed in HSE06 and DD-r²SCAN, and missed in the other two. 55 of 57 were found, and missed by 0.13 eV on average (10% of the gap), and by up to 0.67. DD-r²SCAN's missed by 0.13, HISS's by 0.18 and r²SCAN's by 0.28. Differences within a host missed by 0.14 eV, which is 90% of their mean size, though those over 0.2 eV had the right sign in 93% of pairs. The only three in oxides (Ga₂O₃ and ZnO) were all about 0.4 eV too shallow (34 to 71% of their depth). HSE06's gaps of GaN and AlN are 8% too narrow, and the other hybrids' 5 to 16% too wide. Oxides' gaps may be further off.", "relaxation_energies": "Missed. 20 were too large by 0.17 eV on average (53% of the measured mean), as an offset and not a factor, and the other hybrids' were larger still. In GaN about 0.07 eV of that comes from how the measured ones are defined. Changes within a host were good to 28%, and those over 0.1 eV had the right sign in 96% of pairs. Ten phonon energies were 37% too low, largely as they leave out the ions beyond the cell.", "light": "Missed. All 16 energies were too low, by 0.45 eV on average (17%; DD-r²SCAN's missed by 12% and HISS's by 11%) and by up to 1.3 in ZnO, though changes over 0.2 eV within a host all had the right sign. Ten widths in GaN were within 11% on average, but their order was unreliable.", "cross_sections": "Missed badly. 30 of 44 got a value. The 16 that release under three times their relaxation energy were off by a median factor of 10, and by up to 10⁵. The other 14 were off by a median factor of about 6,000, and by up to 10¹⁰ or more, nearly all too low, as were all 7 at attractive centres.", "barriers": "Missed. The cross-sections' own had a value for only 11, which missed by 0.02 eV on average, or as much as their size. Of the 16 classical barriers on the curves, 8 were under 0.1 eV, and the rest were 0.12 to 2.3 eV. So a high barrier or a small cross-section here doesn't show that the real capture is slow."}, "known_error": "A random sample, of 69 levels of 25 defects, was repeated in HSE06 in a cell about twice as large, at one k-point. In gaps over 2 eV the levels moved by 0.3% of the gap on average, the relaxation energies by 1.5% of their mean and the barriers by 5% of theirs. In narrower gaps those were 1.3%, 7% and 27%, the last mostly in a few cases. Cross-sections typically moved under twofold, but at worst by over 10⁵ (in Ge). By the later, fuller set of those repeats, about one in nine distances between the minima, and one in seven Huang–Rhys factors, moved by 10% or more. Searching 26 crossings in all coordinates changed their barriers by about 20% of their mean, and lowered 5 by over 0.1 eV. In a small cell, VASP's HSE06 repeated 172 sums of the two relaxation energies to 0.3% of their mean in the wider gaps, and to 0.5% in the narrower. In one more it ended in another electronic state, and was 55% higher. A barrier that rests on an extended curve is rough. Searching 47 defects again, with three times the random moves, found a state that was over 0.1 eV lower at 5 of their 154 stable charges (3%), all in oxides.", "definitions": "Q is the mass-weighted distance along the straight line from the higher charge's minimum (x = 0) to the lower's (x = 1). A charge's relaxation energy is its energy at the other's structure above its own minimum. Its phonon energy is from the cell's curvature along Q about that minimum, and its Huang–Rhys factor counts the phonons in its relaxation. A barrier on the curves is the least classical energy at which the two states meet, with the carrier at its band's edge. Tunnelling or a crossing off the line can make a real activation energy far lower, and a repulsive centre's field adds to it. Marcus's is (released − λ)²/4λ, for the mean relaxation energy λ, where the two are within twofold. A capture is inverted if it releases more than the final charge's relaxation energy. Light's energies are vertical ones, between the level and that band's edge. They're given where they lie in the gap and both charges keep the carrier on the defect, and don't show that it glows. A width is at half height, for a Gaussian. It takes one vibration along the line for all those in the cell, and so is narrower than they would give wherever soft and stiff ones both take part. A cross-section is for direct capture by many phonons alone, into one final structure, and is the coefficient over √(3kT/m), with the density-of-states mass. It leaves out capture through excited or hydrogen-like states, other vibrations, Auger capture and light, so a real one can be far larger. The carrier is taken to be in its band, though many oxides trap holes by themselves. A host's atom between the sites, with an empty site beside it, has sometimes just swung aside by about 1 Å, with its bonds whole. A small v is a vacancy.", "notes_with_values_in_HSE06_unless_they_name_another_method": ["Some of these results are doubtful; see the notes after them."], "band_gap_eV": {"HSE06": 2.26, "DD-r²SCAN": 2.35, "HISS": 2.54, "r²SCAN": 1.85}, "level_above_valence_band_eV": {"HSE06": 1.51, "DD-r²SCAN": 1.48, "HISS": 1.68, "r²SCAN": 1.23}, "distance_between_the_minima_u½Å": {"HSE06": 4.48, "DD-r²SCAN": 4.26, "HISS": 4.41, "r²SCAN": 4.04}, "longest_move_of_an_atom_Å": {"HSE06": 0.21, "DD-r²SCAN": 0.2, "HISS": 0.21, "r²SCAN": 0.19}, "part_of_each_relaxation_energy_from_ions_beyond_the_cell_eV": 0.02, "states": [{"charge": -1, "net_spin_μB": 0, "structure_in_HSE06": "One Pt lies on a 4-fold site of Ga, with 4 P at 2.31 to 2.33 Å.", "relaxation_energy_eV": {"HSE06": 0.31, "DD-r²SCAN": 0.29, "HISS": 0.35, "r²SCAN": 0.25}, "phonon_energy_meV": {"HSE06": 13, "DD-r²SCAN": 13, "HISS": 14, "r²SCAN": 13}, "Huang_Rhys_factor": {"HSE06": 22.0, "DD-r²SCAN": 20.0, "HISS": 23.0, "r²SCAN": 18.0}}, {"charge": -2, "net_spin_μB": 1, "structure_in_HSE06": "One Pt lies on a 4-fold site of Ga, with 4 P at 2.32 to 2.33 Å.", "relaxation_energy_eV": {"HSE06": 0.21, "DD-r²SCAN": 0.21, "HISS": 0.24, "r²SCAN": 0.19}, "phonon_energy_meV": {"HSE06": 10, "DD-r²SCAN": 11, "HISS": 12, "r²SCAN": 10}, "Huang_Rhys_factor": {"HSE06": 18.0, "DD-r²SCAN": 18.0, "HISS": 19.0, "r²SCAN": 16.0}}], "electron_capture": {"reaction": "Pt_Ga(-1) + e⁻ → Pt_Ga(-2)", "centre": "repulsive", "energy_released_eV": {"HSE06": 0.75, "DD-r²SCAN": 0.87, "HISS": 0.86, "r²SCAN": 0.62}, "Marcus's_barrier_eV": {"HSE06": 0.23, "DD-r²SCAN": 0.39, "HISS": 0.28, "r²SCAN": 0.19}, "emitted_light_eV": {"HSE06": 0.54, "DD-r²SCAN": 0.66, "HISS": 0.62, "r²SCAN": 0.44}, "its_width_at_0_K_eV": {"HSE06": 0.13, "DD-r²SCAN": 0.13, "HISS": 0.13, "r²SCAN": 0.12}, "absorbed_light_that_frees_the_carrier_eV": {"HSE06": 1.06, "DD-r²SCAN": 1.16, "HISS": 1.21, "r²SCAN": 0.87}, "doubts_on_the_cross_section": "In HSE06 the capture releases over three times its relaxation energy, where one vibration gives far too little, and other routes usually take over.", "direct_multiphonon_cross_section_at_300_K_cm²": {"HSE06": 1.7e-23, "DD-r²SCAN": "under 1e-24", "HISS": "under 1e-24", "r²SCAN": 9.2e-22}, "in_HSE06": {"coupling_eV_per_u½Å": 0.0041, "coupling_taken_at": "Pt_Ga(-1)", "Sommerfeld_factor_at_300_K": 0.027, "coefficient_at_300_K_cm³_per_s": 3.2e-16, "cross_section_cm²": {"150 K": "under 1e-24", "450 K": 5.9e-22}, "its_activation_energy_near_300_K_eV": 0.23}}, "hole_capture": {"reaction": "Pt_Ga(-2) + h⁺ → Pt_Ga(-1)", "centre": "attractive", "energy_released_eV": {"HSE06": 1.51, "DD-r²SCAN": 1.48, "HISS": 1.68, "r²SCAN": 1.23}, "barrier_on_the_curves_eV": {"HSE06": "not found, as the level stops moving", "DD-r²SCAN": "not found, as the level stops moving", "HISS": "not found, as the level stops moving", "r²SCAN": "not found, as the level stops moving"}, "Marcus's_barrier_eV": {"HSE06": 1.5, "DD-r²SCAN": 1.53, "HISS": 1.65, "r²SCAN": 1.16}, "emitted_light_eV": {"HSE06": 1.2, "DD-r²SCAN": 1.2, "HISS": 1.33, "r²SCAN": 0.97}, "absorbed_light_that_frees_the_carrier_eV": {"HSE06": 1.72, "DD-r²SCAN": 1.7, "HISS": 1.92, "r²SCAN": 1.41}, "no_cross_section": "The curves give none."}, "agreement_between_methods": {"the_level_lies": {"in the gap's upper half": "HSE06, DD-r²SCAN, HISS and r²SCAN"}, "the_electron's_capture_is": {"inverted": "HSE06, DD-r²SCAN, HISS and r²SCAN"}, "the_hole's_capture_is": {"inverted": "HSE06, DD-r²SCAN, HISS and r²SCAN"}, "range_of_λ_among_the_hybrids_as_percent_of_its_mean": 16}, "atoms_in_HSE06": {"orbital_that_takes_the_carrier": "By Löwdin's projections at x = 0.5 and one k-point, which can make like atoms differ, it has 29% on Pt1 (mostly d), 15% on P1 (mostly p), 9% on P3 (mostly p) and 9% on P2 (mostly p), and 5% on the half of the atoms that is furthest from the defect.", "bonds_and_near_distances_that_change_most_Å_from_-1_to_-2": ["Ga3–P2 2.361 → 2.307", "Ga4–P3 2.361 → 2.307", "Ga1–P4 2.359 → 2.306", "Ga2–P4 2.359 → 2.306", "P6–Ga6 2.343 → 2.384", "P5–Ga5 2.342 → 2.378"], "columns": "atom | place at x = 0, in Å from the defect's middle | move to x = 1, in Å | moments at x = 0 and 1, in μB | Bader charges likewise", "nearest_atoms": ["Pt1 | 0.00 0.00 0.00 | 0.06 0.06 -0.06 | 0.00 0.40 | -0.35 -0.43", "P1 | -1.17 -1.41 1.41 | -0.09 0.12 -0.12 | 0.00 0.16 | -0.65 -0.62", "P2 | 1.19 1.40 1.42 | 0.13 -0.07 -0.01 | 0.00 0.05 | -0.68 -0.72", "P3 | 1.19 -1.42 -1.40 | 0.13 0.01 0.07 | 0.00 0.05 | -0.68 -0.72", "P4 | -1.21 1.41 -1.41 | -0.19 -0.07 0.07 | 0.00 0.03 | -0.70 -0.74", "Ga1 | -2.63 0.04 -2.70 | -0.09 0.01 -0.02 | 0.00 0.00 | 0.96 0.95", "Ga2 | -2.63 2.70 -0.04 | -0.09 0.02 -0.01 | 0.00 0.00 | 0.96 0.95", "Ga3 | 2.62 0.03 2.71 | 0.09 0.01 0.02 | 0.00 0.00 | 0.95 0.95", "Ga4 | 2.62 -2.71 -0.03 | 0.09 -0.02 -0.01 | 0.00 0.00 | 0.95 0.95", "Ga5 | -0.01 2.80 -2.80 | -0.06 -0.11 0.11 | 0.00 0.02 | 0.96 0.95", "Ga6 | 0.01 -2.81 2.81 | -0.03 0.12 -0.12 | 0.00 0.01 | 0.95 0.94", "P5 | -1.38 4.14 -4.14 | 0.01 -0.05 0.05 | 0.00 0.01 | -0.97 -0.98", "P6 | -1.38 -4.14 4.14 | 0.02 0.06 -0.06 | 0.00 0.01 | -0.97 -0.98"]}, "curves_in_HSE06": {"columns": "x | Q in u½Å | the cell's energy in eV above its own minimum, of Pt_Ga(-1) | of Pt_Ga(-2). Brackets mark a point that the curve leaves out, as one charge's electrons are changing their state there or before it, and a dash one that wasn't obtained.", "points": ["-2.30 | -10.29 | 2.597 | 3.556", "-1.70 | -7.63 | 1.404 | 2.254", "-1.14 | -5.11 | 0.613 | 1.287", "-0.60 | -2.68 | 0.162 | 0.620", "0.00 | 0.00 | 0.000 | 0.185", "0.25 | 1.12 | 0.025 | 0.092", "0.50 | 2.24 | 0.094 | 0.039", "0.75 | 3.36 | 0.192 | 0.012", "1.00 | 4.48 | (0.287) | 0.000", "1.92 | 8.60 | (0.601) | 0.318", "2.24 | 10.03 | – | 0.606", "2.84 | 12.71 | – | 1.397", "3.48 | 15.57 | – | 2.586"]}, "host_crystal": {"primitive_cell_Å": ["2.7260 -2.7260 0.0000", "-2.7260 0.0000 -2.7260", "2.7260 2.7260 0.0000"], "supercell_matrix": [[-3, -6, -3], [-3, 0, 3], [-3, 0, -3]], "nearest_image_Å": 16.4, "means_over_directions_in_r²SCAN": {"optical_permittivity": 9.38, "static_permittivity": 11.4, "mean_longitudinal_optical_phonon_meV": 49}, "masses_of_one_band_and_valley_in_HSE06": {"electron": {"density_of_states": 0.38, "harmonic_mean": 0.3}, "hole": {"density_of_states": 0.66, "harmonic_mean": 0.23}}}, "notes_on_the_results": {"notes_with_values_in_HSE06_unless_they_name_another_method": ["In the search for starts Pt_Ga(-1) had another spin within 0.1 eV, so its spin is undecided.", "At the other charge's structure Pt_Ga(-1) has a lower electronic state than the one whose values are given: by 0.14 eV in HSE06 (net spin 2 μB), 0.19 eV in DD-r²SCAN (net spin 2 μB), 0.23 eV in HISS (net spin 2 μB) and 0.14 eV in r²SCAN (net spin 2 μB).", "In HSE06, DD-r²SCAN, HISS and r²SCAN the level stops moving along the line before it reaches the valence band. An excited state, which an extended curve may follow, or other motions could still take it there, so this doesn't show that holes are captured slowly.", "In HSE06, DD-r²SCAN and r²SCAN the curves leave out one or more points at or between the minima, from where the energy or slope breaks from their trend, so barriers beyond that are less sure.", "In HISS the carrier changes its orbital on the defect between the minima. The curves keep to one orbital, so barriers beyond that change are less sure.", "In this host bonds that should be equal can come out slightly unequal. "]}, "run_times": ["HSE06 relaxation and search for lower electronic states in our DFT code, 3 runs (216 atoms): 31 to 61 s each on one H100.", "HSE06 in our DFT code: both charges' relaxations, the points of both curves, and the searches for lower electronic states (216 atoms): 338 s on one H100.", "HSE06 relaxation of the perfect supercell, and band edges in the primitive cell, in our DFT code (216 atoms): 15 s on one H200.", "HSE06 electron–phonon couplings with the band edges in our DFT code (216 atoms): 136 s on one H100.", "DD-r²SCAN in our DFT code: both charges' relaxations, the points of both curves, and the searches for lower electronic states (216 atoms): 883 s on one H100.", "DD-r²SCAN relaxation of the perfect supercell, and band edges in the primitive cell, in our DFT code (216 atoms): 18 s on one H100.", "HISS in our DFT code: both charges' relaxations, the points of both curves, and the searches for lower electronic states (216 atoms): 549 s on one H100.", "HISS relaxation of the perfect supercell, and band edges in the primitive cell, in our DFT code (216 atoms): 50 s on one H200.", "r²SCAN in our DFT code: both charges' relaxations, the points of both curves, and the searches for lower electronic states (216 atoms): 4,588 s on 32 vCPUs (AMD EPYC 9755).", "r²SCAN relaxation of the perfect supercell, and band edges in the primitive cell, in our DFT code (216 atoms): 66 s on 32 vCPUs (AMD EPYC 9755)."]}